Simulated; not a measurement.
{"formula": "Ba2NiRhSn4", "space_group": "Amm2", "property": "relaxed structure and formation energy", "method": {"name": "r²SCAN", "program": "dft", "known_error": "On alloys and other crystals with few anions or none in our tests, it missed measured formation enthalpies by 0.05 eV per atom and volumes by 1.5% on average. Its competing phases and elements may have used any of our builds. Put on one zero, their energies agreed within 0.13 meV per atom in nine of ten, but about one magnetic run in fifty ended in another state."}, "notes": ["A learned potential took the relaxation's first steps, and DFT finished it. No distortion of lower symmetry was looked for, except any that an order of spins or orbitals brings, so the crystal may be unstable against one.", "The values with spin–orbit coupling rest on a further run, with no atom moved. All the others leave it out.", "The hull is built from a list of measured and predicted phases of these elements, in the same method. Most of those were relaxed by a learned potential and then loosely by DFT, which in a few left the potential's cell as it was.", "In our tests the cohesive energies of 22 transition metals missed by 0.4 eV per atom on average, and a compound carries its elements' errors in proportion.", "The states at the Fermi level are averaged over about 0.1 eV.", "A label such as Ba1 counts that element's sites, in the structure's order.", "Our list of phases has no other structure of this formula, so none was compared.", "r²SCAN puts grey tin, the reference for Sn, about 0.1 eV per atom too far below white tin, the metal (against the real difference in Mehl et al., arXiv:2010.07168). So a metal's formation energy can be about 0.1 eV too high for each Sn atom, as our fit to measured intermetallics also finds, with a wide scatter. That changes its energy above the hull only where elemental Sn is a competing phase."], "values": {"formation_energy_eV_per_atom": -0.608, "energy_above_hull_meV_per_atom": 16, "cohesive_energy_eV_per_atom": 4.01, "band_gap_eV": 0.0, "states_at_fermi_level_per_eV_per_atom": 0.46, "unenhanced_sommerfeld_coefficient_mJ_per_K2_per_mol_of_atoms": 1.07, "density_g_per_cm3": 7.15, "volume_Å3_per_atom": 26.43, "magnetic_order": "none", "formation_energy_with_spin_orbit_eV_per_atom": -0.607, "band_gap_with_spin_orbit_eV": 0.0, "states_at_fermi_level_with_spin_orbit_per_eV_per_atom": 0.46, "dimensions_of_bonding": 3, "is_polar": true, "nearest_neighbours_Å": {"Ni–Sn": 2.67, "Rh–Sn": 2.73, "Ba–Rh": 3.46, "Ba–Ni": 3.47}, "neighbours": {"Ba1": "3 Ni (1 at 3.47 and 2 at 3.65 Å), 10 Sn (4 at 3.50, 4 at 3.84 and 2 at 3.89 Å) and 2 Ba at 4.02 Å", "Ba2": "3 Rh (1 at 3.46 and 2 at 3.66 Å), 10 Sn (4 at 3.52, 4 at 3.88 and 2 at 3.89 Å) and 4 Ba (2 at 4.02 and 2 at 4.34 Å)", "Ni": "6 Sn (2 at 2.67 and 4 at 2.70 Å) and 3 Ba (1 at 3.47 and 2 at 3.65 Å)", "Rh": "6 Sn (4 at 2.73 and 2 at 2.74 Å) and 3 Ba (1 at 3.46 and 2 at 3.66 Å)", "Sn1": "2 Ni at 2.70 Å, 1 Rh at 2.74 Å, 3 Sn (1 at 2.94 and 2 at 3.10 Å) and 5 Ba (2 at 3.52, 2 at 3.84 and 1 at 3.89 Å)", "Sn2": "1 Ni at 2.67 Å, 2 Rh at 2.73 Å, 3 Sn (1 at 3.06 and 2 at 3.10 Å) and 5 Ba (2 at 3.50, 2 at 3.88 and 1 at 3.89 Å)"}, "lowest_mixture_of_other_formulas": [{"formula": "BaRhSn2", "space_group": "Cmcm", "share_of_atoms": 0.333, "formation_energy_eV_per_atom": -0.699, "structure_is_by_analogy": true}, {"formula": "BaSn", "space_group": "Cmcm", "share_of_atoms": 0.25, "formation_energy_eV_per_atom": -0.846, "structure_is_from": "the Materials Project"}, {"formula": "Ni3Sn2", "space_group": "Pnma", "share_of_atoms": 0.208, "formation_energy_eV_per_atom": -0.215, "structure_is_from": "the Materials Project"}, {"formula": "BaRhSn3", "space_group": "I4mm", "share_of_atoms": 0.208, "formation_energy_eV_per_atom": -0.647, "structure_is_by_analogy": true}], "energy_above_that_mixture_meV_per_atom": 16}, "structure": {"cell": {"a": 7.61, "b": 4.336, "c": 12.818}, "sites": [["Ba", "2a", 0, 0, 0], ["Ba", "2b", 0.5, 0, 0.1013], ["Ni", "2a", 0, 0, 0.2705], ["Rh", "2b", 0.5, 0, 0.8313], ["Sn", "4c", 0.1933, 0, 0.719], ["Sn", "4c", 0.2988, 0, 0.3801]], "relaxed_in": "r²SCAN", "before_relaxation": {"source": "a calculated one from the Open Quantum Materials Database", "space_group": "Amm2", "cell": {"a": 7.69, "b": 4.399, "c": 12.698}, "sites": [["Ba", "2a", 0, 0, 0], ["Ba", "2b", 0.5, 0, 0.1058], ["Ni", "2a", 0, 0, 0.2715], ["Rh", "2b", 0.5, 0, 0.8345], ["Sn", "4c", 0.1938, 0, 0.7191], ["Sn", "4c", 0.2992, 0, 0.3847]]}}, "notes_on_the_results": {"notes": ["The formation energy is relative to bcc Ba, ferromagnetic fcc Ni, fcc Rh and grey Sn.", "No lower state came from starting with parallel or opposed spins."]}, "run_times": {"relaxation_and_ground_state": ["The learned potential PET-OMat, first guess at the structure, which DFT may not use (8 atoms): 10 s on 4 vCPUs (AMD EPYC).", "r²SCAN single point, 6 runs (8 atoms): from 11 s (144 k-points, light settings) to 35 s (432 k-points) on 4 vCPUs (AMD EPYC), summing to 2.0 min.", "r²SCAN single point, 4 runs (16 atoms, spin-polarised, light settings): from 21 s (72 k-points) to 26 s (96 k-points) on 16 vCPUs (AMD EPYC), summing to 91 s.", "r²SCAN relaxation, 2 runs (8 atoms): 13 s (192 k-points, 5 steps) and 19 s (432 k-points, 4 steps) on 16 vCPUs (AMD EPYC).", "r²SCAN single point with band energies (8 atoms, 216 k-points, bands at 190 k-points): 21 s on 16 vCPUs (AMD EPYC).", "r²SCAN single point with density of states (8 atoms, 96 k-points, 768-point k-mesh for the density of states): 40 s on 4 vCPUs (AMD EPYC).", "r²SCAN+SOC single point with density of states (8 atoms, 96 k-points, 768-point k-mesh for the density of states): 40 s on 16 vCPUs (AMD EPYC).", "Together these used 61 vCPU-minutes."]}}